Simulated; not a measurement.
{"formula": "ZrMnGa2", "space_group": "P4/mmm", "property": "orbital make-up of the electronic states", "method": {"name": "r²SCAN, with Löwdin's projections of the states", "program": "our DFT code", "known_error": "In our tests on 61 crystals, our DFT code and VASP agreed within 0.05 eV on a centre and 1 point on a share nine times in ten, but another choice of orbitals often changes a share by 10 to 60% of itself, and typically moves a centre by 0.1 eV, or by 0.3 for an early metal's d and 0.7 for a metal's p."}, "notes": ["Our DFT code projects the states on free atoms' orbitals, made orthogonal by Löwdin's method, and our own script averages over energy, so counts and shares are approximate.", "A shell's centre is the mean energy of the middle 80% of its filled states, over all its element's atoms, and its marks are the means around their 10% and 90% points. Its count includes its share of the bonds, so a formally empty shell has one too.", "Energies are from the Fermi level, and states are counted down to −12 eV, or −17 for Zr 4d, Ga 4s and Ga 4p. A shell may have gaps between its marks, so its centre is a mean and needn't be a level. Weight in a distant band can pull a mark far out, and the centre too.", "Densities of states are of both spins, and are converged to about 5%, except beside narrow peaks and in dips. Those at the Fermi level are averaged over about 0.1 eV, so beside a steep edge they take in its tail.", "The rest of the states lies in shells that aren't named, such as most elements' outer s, or in no orbital, as between the atoms. Most metals' empty p shells aren't projected on, so their neighbours' counts and shares take in part of that weight.", "The remaining notes are on the crystal's structure and ground state.", "r²SCAN can give a metal moments that are too large, or that the real one lacks, and can choose the wrong order."], "caution": "The crystal's structure or ground state is in some doubt; see the notes after the results.", "structure": {"cell": {"a": 4.134, "c": 3.949}, "sites": [["Zr", "1a", 0, 0, 0], ["Mn", "1c", 0.5, 0.5, 0], ["Ga", "2e", 0, 0.5, 0.5]], "relaxed_in": "r²SCAN", "starting_structure": "a calculated one from the Alexandria database"}, "values": {"filled_shells": {"Zr 4d": {"electrons_per_atom": 3.4, "centre_eV": -2.18, "lower_mark_eV": -6.0, "upper_mark_eV": -0.4}, "Mn 3d": {"electrons_per_atom": 5.5, "centre_eV": -3.05, "lower_mark_eV": -4.3, "upper_mark_eV": -1.0}, "Ga 4s": {"electrons_per_atom": 1.1, "centre_eV": -6.79, "lower_mark_eV": -9.2, "upper_mark_eV": -2.9}, "Ga 4p": {"electrons_per_atom": 2.3, "centre_eV": -3.22, "lower_mark_eV": -7.4, "upper_mark_eV": -1.0}}, "states_at_the_fermi_level_per_eV_per_atom": 0.4, "mean_states_per_eV_per_atom_in_ranges_from_the_fermi_level": {"−1.5 to 0 eV": 0.55, "−0.3 to 0 eV": 0.43, "0 to 0.3 eV": 0.4, "0 to 1.5 eV": 0.52}, "shares_at_the_fermi_level_percent": {"Zr 4d": 37, "Mn 3d": 35, "Ga 4p": 19, "Ga 4s": 4, "the rest": 6}, "states_at_the_fermi_level_per_eV_per_atom_of_its_element": {"Zr 4d": 0.59, "Mn 3d": 0.56, "Ga 4s": 0.03, "Ga 4p": 0.15}}, "ground_state": {"method": "r²SCAN", "program": "our DFT code", "energy_above_hull_meV_per_atom": 55, "magnetic_order": "antiferromagnetic"}, "notes_on_the_results": {"notes": ["Within 1.5 eV of the Fermi level the density of states, per eV and atom and averaged over about 0.1 eV, is highest (0.86) at the upper end of that range. Within 1.5 eV of the Fermi level it is lowest (0.37) at +0.10 eV.", "The remaining notes are on the crystal's structure and ground state.", "In its magnetic order, a distortion strains the crystal by up to 0.2%, which is averaged out in the structure that is given."]}, "run_times": {"this_property": ["Our DFT code, r²SCAN single point with density of states (8 atoms, 324 k-points, 2,304-point k-mesh for the density of states, spin-polarised): 28 s on 16 vCPUs (AMD EPYC)."]}}